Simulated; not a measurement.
{"title": "The residual resistivity of Ru2Al3 (Os2Al3 type) with Al on sites of Ru, 3.0 for each 100 of all its sites, which is 8% of its Ru sites", "composition, at.%": {"Al": 63.0, "Ru": 37.0}, "the perfect crystal": "Ru2Al3 (Os2Al3 type), I4/mmm (139)", "series": ["The residual resistivity of Ru2Al3 (Os2Al3 type) with Al on sites of Ru", "The residual resistivity of Ru2Al3 (Os2Al3 type) with defects, about 3 for each 100 of all the crystal's sites", "The residual resistivity of aluminides with Al on sites of the other element, about 3 for each 100 of all the crystal's sites"], "method": "The Kubo–Greenwood formula, summed by our own script on the levels and velocities of plane-wave PAW DFT in VASP 6.6.1, in r²SCAN, PBEsol and LDA, all on structures that PBEsol relaxed at 400 eV on 2×2×2 k-points. Each method has one self-consistent run on each cell, on 8 other inequivalent k-points, at 400 eV, with a Gaussian smearing of 0.1 eV and the PBE PAW datasets Al and Ru. The runs have no spin, and no moments were tried. A periodic cell conducts perfectly by itself, so each one's conductivity, as a mean over directions, was summed with an added scattering rate η of 0.1 to 0.5 eV (a Lorentzian's half width), and fitted to 1/(ρ + aη) + cη. The result is the cells' mean ρ, and the extrapolation is our own. The atoms are at rest, so it leaves out phonons, as well as grain boundaries, surfaces, spin–orbit coupling and localisation beyond the cell.", "structures found by": "Three supercells of different shapes each had 120 Al and 80 Ru sites. In each, 6 random Ru atoms were replaced by Al. Each cell was shaken and relaxed on the learned potential PET-MAD, and PBEsol then relaxed its atoms and its cell. The disorder is frozen in, and wasn't annealed. We didn't calculate whether the crystal would hold so much, or would hold it in this form, so a real film may instead have other defects, clusters or a second phase.", "our tests": "We compared about 680 of our results with about 3 defects for each 100 sites, in PBEsol, with the dilute limit by another method and program, which they needn't match exactly. In hosts with ample carriers, about 530 defects with no spin gave a median of 0.99 times that limit, with four fifths between 0.78 and 1.22 times, and all between 0.3 and 2.5. Another 70 weak scatterers, whose limit is under 5 µΩ·cm, gave 0.8 to 2.3 times, and 34 that were run with spin 0.2 to 1.9. In semimetals and other hosts with few carriers, 46 gave 0.1 to 3.3 times. That leaves out the cases that we call unresolved and ten whose guests lay in another place, and no larger amount was compared. The functionals share these errors, so their spread is no bound on them.", "lab check": "This method narrowly passed its lab check on crystals. r²SCAN (or PBEsol, for three with moments) was off by a factor of 1.32 on average, where our limit for passing is 1.35, against the measured residual resistivities of 21 crystals with 2 to 26% of vacancies or solutes. It gave 0.6 to 1.3 times the measured value, but 3.5 times for one nitride whose perfect crystal is unstable. It put in the right order all ten pairs that differ only in amount, and whose measured values differ by over 20%. None had interstitials or exchanged atoms, and none was of NiAl, TiN, Ru, Mo, Rh or Ir.", "doubts": ["Some of these results are doubtful; see the notes after them."], "results": {"r²SCAN": {"the residual resistivity, in µΩ·cm": 101, "the same from each cell alone, µΩ·cm": [120, 61.3, 122], "the same from η of 0.2 to 0.6 eV, µΩ·cm": 112, "the same for the perfect crystal, which should give zero, µΩ·cm": 1.3, "states at the Fermi level, per eV and atom": 0.26, "the perfect crystal's states there": 0.24}, "PBEsol": {"the residual resistivity, in µΩ·cm": 101, "the same from each cell alone, µΩ·cm": [119, 62.9, 121], "the same from η of 0.2 to 0.6 eV, µΩ·cm": 112, "the same for the perfect crystal, which should give zero, µΩ·cm": 1.5, "states at the Fermi level, per eV and atom": 0.29, "the perfect crystal's states there": 0.26}, "LDA": {"the residual resistivity, in µΩ·cm": 101, "the same from each cell alone, µΩ·cm": [118, 63.3, 121], "the same from η of 0.2 to 0.6 eV, µΩ·cm": 112, "the same for the perfect crystal, which should give zero, µΩ·cm": 1.5, "states at the Fermi level, per eV and atom": 0.29, "the perfect crystal's states there": 0.26}}, "the methods' range, as % of their mean": 0, "the resistivity over the number of defects for each 100 of all the sites, µΩ·cm": {"r²SCAN": 34, "PBEsol": 34, "LDA": 34}, "each element's rough share of the states at the Fermi level within the atoms' spheres, in r²SCAN, %": {"Al": 13, "Ru": 87}, "the relaxed cells, in PBEsol": {"density, g/cm³": 6.63, "the perfect crystal's density, g/cm³": 6.97, "swelling over the perfect crystal with as many sites, % by volume (unsure by 0.5 points or more)": 1.0, "the largest principal strain of any cell against the perfect crystal, at equal volumes, % (unsure by up to 2 points)": 0.6, "rms move of the atoms from their sites, Å": 0.08, "shortest and typical distance from an atom of the first element to the nearest of the second, Å": {"Ru–Ru": [2.98, 3.03], "Ru–Al": [2.46, 2.5], "Al–Al": [2.59, 2.68]}}, "the first cell": {"vectors, Å": [[12.321, -6.167, -0.002], [-6.165, -12.341, -0.002], [0.0, -0.003, -14.329]], "atoms, Å": [["Al", 4.6, -16.97, -7.16], ["Al", 4.6, -16.95, -9.94], ["Al", 4.6, -16.95, -4.39], ["Al", -1.45, -13.77, -7.11], ["Al", -1.52, -13.86, -9.98], ["Al", -1.55, -13.9, -4.4], ["Al", 1.54, -13.86, -7.15], ["Al", 1.54, -13.86, -9.91], ["Al", 1.54, -13.88, -4.38], ["Al", 2.97, -15.51, -0.06], ["Al", 3.09, -15.42, -2.78], ["Al", 3.0, -15.46, -11.5], ["Al", 4.62, -13.88, -7.15], ["Al", 4.63, -13.9, -9.86], ["Al", 4.62, -13.89, -4.43], ["Al", 4.62, -13.93, -12.96], ["Al", 6.25, -15.53, -0.07], ["Al", 6.14, -15.42, -2.79], ["Al", 6.21, -15.47, -11.5], ["Al", 7.69, -13.88, -7.16], ["Al", 7.68, -13.9, -9.93], ["Al", 7.68, -13.9, -4.39], ["Al", -4.63, -10.79, -7.15], ["Al", -4.62, -10.84, -9.92], ["Al", -4.63, -10.8, -4.38], ["Al", -3.1, -12.34, -0.02], ["Al", -3.05, -12.33, -2.8], ["Al", -3.06, -12.34, -11.56], ["Al", -1.55, -10.8, -7.15], ["Al", -1.54, -10.79, -9.93], ["Al", -1.55, -10.78, -4.39], ["Al", -0.07, -12.4, -0.06], ["Al", 0.0, -12.32, -2.8], ["Al", -0.02, -12.34, -11.53], ["Al", 1.55, -10.8, -7.14], ["Al", 1.55, -10.79, -9.85], ["Al", 1.55, -10.78, -4.4], ["Al", 1.57, -10.79, -12.94], ["Al", 3.08, -12.33, -0.11], ["Al", 3.11, -12.34, -2.8], ["Al", 3.1, -12.34, -11.46], ["Al", 4.63, -10.8, -7.15], ["Al", 4.63, -10.79, -9.91], ["Al", 4.63, -10.79, -4.4], ["Al", 6.25, -12.24, -0.06], ["Al", 6.15, -12.35, -2.79], ["Al", 6.18, -12.3, -11.51], ["Al", 7.7, -10.8, -7.16], ["Al", 7.69, -10.75, -9.91], ["Al", 7.71, -10.78, -4.39], ["Al", -3.18, -9.36, -0.06], ["Al", -3.08, -9.25, -2.78], ["Al", -3.12, -9.3, -11.51], ["Al", -1.55, -7.72, -7.15], ["Al", -1.56, -7.72, -9.87], ["Al", -1.56, -7.72, -4.41], ["Al", -1.56, -7.69, -12.96], ["Al", 0.01, -9.26, -0.1], ["Al", -0.03, -9.25, -2.79], ["Al", -0.01, -9.26, -11.47], ["Al", 1.54, -7.73, -7.15], ["Al", 1.53, -7.74, -9.91], ["Al", 1.54, -7.72, -4.37], ["Al", 3.16, -9.17, -0.06], ["Al", 3.09, -9.26, -2.79], ["Al", 3.14, -9.21, -11.51], ["Al", 4.63, -7.71, -7.15], ["Al", 4.64, -7.71, -9.92], ["Al", 4.63, -7.72, -4.39], ["Al", 6.18, -9.25, -0.02], ["Al", 6.15, -9.25, -2.81], ["Al", 6.14, -9.25, -11.56], ["Al", 7.71, -7.71, -7.16], ["Al", 7.73, -7.74, -9.93], ["Al", 7.73, -7.73, -4.39], ["Al", 9.24, -9.25, -0.02], ["Al", 9.27, -9.25, -2.79], ["Al", 9.27, -9.27, -11.56], ["Al", 10.69, -7.6, -7.21], ["Al", 10.79, -7.73, -9.94], ["Al", 10.74, -7.67, -4.35], ["Al", 9.13, -12.24, -0.06], ["Al", 9.22, -12.37, -2.77], ["Al", 9.18, -12.3, -11.49], ["Al", -1.63, -4.75, -7.2], ["Al", -1.52, -4.62, -9.93], ["Al", -1.58, -4.68, -4.34], ["Al", 0.09, -6.09, -0.06], ["Al", -0.02, -6.19, -2.78], ["Al", 0.04, -6.16, -11.51], ["Al", 1.54, -4.86, -7.15], ["Al", 1.53, -4.63, -9.96], ["Al", 1.57, -4.66, -4.34], ["Al", 2.98, -6.26, -0.06], ["Al", 3.11, -6.18, -2.78], ["Al", 3.04, -6.21, -11.5], ["Al", 4.71, -4.73, -7.12], ["Al", 4.64, -4.65, -9.92], ["Al", 4.61, -4.61, -4.44], ["Al", 4.66, -4.67, -12.99], ["Al", 6.28, -6.28, -0.08], ["Al", 6.16, -6.17, -2.8], ["Al", 6.22, -6.23, -11.51], ["Al", 7.7, -4.64, -7.16], ["Al", 7.66, -4.62, -9.92], ["Al", 7.69, -4.61, -4.39], ["Al", 9.23, -6.17, -0.01], ["Al", 9.23, -6.14, -2.77], ["Al", 9.24, -6.15, -11.55], ["Al", 0.0, -3.08, -0.01], ["Al", -0.01, -3.09, -2.72], ["Al", 0.0, -3.1, -11.6], ["Al", -0.02, -3.09, -5.79], ["Al", 1.52, -1.31, -7.15], ["Al", 1.48, -1.5, -9.98], ["Al", 1.57, -1.51, -4.34], ["Al", 2.99, -2.99, -0.06], ["Al", 3.09, -3.1, -2.76], ["Al", 3.06, -3.07, -11.59], ["Al", 3.06, -3.05, -8.49], ["Al", 0.09, -15.32, -0.07], ["Al", 6.15, -3.09, -2.79], ["Al", 0.02, -15.38, -11.51], ["Al", 12.32, -6.17, -0.02], ["Al", 12.29, -6.16, -2.8], ["Al", 6.11, -18.49, -11.57], ["Ru", 4.6, -16.88, -12.83], ["Ru", 4.61, -16.96, -1.5], ["Ru", -1.53, -13.92, -12.84], ["Ru", -1.55, -13.89, -1.53], ["Ru", 1.58, -13.84, -12.81], ["Ru", 1.55, -13.86, -1.54], ["Ru", 3.07, -15.42, -5.66], ["Ru", 3.05, -15.42, -8.68], ["Ru", 4.64, -13.89, -1.38], ["Ru", 6.15, -15.43, -5.66], ["Ru", 6.16, -15.44, -8.67], ["Ru", 7.69, -13.89, -12.82], ["Ru", 7.69, -13.89, -1.5], ["Ru", -4.62, -10.81, -12.83], ["Ru", -4.63, -10.83, -1.57], ["Ru", -3.08, -12.35, -5.65], ["Ru", -3.07, -12.39, -8.7], ["Ru", -1.51, -10.76, -12.83], ["Ru", -1.54, -10.8, -1.5], ["Ru", 0.01, -12.32, -5.62], ["Ru", -0.01, -12.34, -8.67], ["Ru", 1.55, -10.79, -1.45], ["Ru", 3.08, -12.33, -5.64], ["Ru", 3.08, -12.34, -8.66], ["Ru", 4.58, -10.82, -12.82], ["Ru", 4.63, -10.79, -1.51], ["Ru", 6.17, -12.34, -5.65], ["Ru", 6.16, -12.34, -8.67], ["Ru", 7.69, -10.79, -12.82], ["Ru", 7.7, -10.77, -1.56], ["Ru", -3.09, -9.26, -5.66], ["Ru", -3.09, -9.27, -8.67], ["Ru", -1.57, -7.71, -1.38], ["Ru", 0.0, -9.25, -5.65], ["Ru", -0.01, -9.26, -8.65], ["Ru", 1.51, -7.76, -12.81], ["Ru", 1.52, -7.73, -1.54], ["Ru", 3.09, -9.25, -5.65], ["Ru", 3.09, -9.25, -8.67], ["Ru", 4.62, -7.64, -12.83], ["Ru", 4.64, -7.7, -1.52], ["Ru", 6.18, -9.25, -5.66], ["Ru", 6.16, -9.25, -8.66], ["Ru", 7.71, -7.73, -12.83], ["Ru", 7.72, -7.73, -1.55], ["Ru", 9.33, -9.26, -5.67], ["Ru", 9.27, -9.26, -8.66], ["Ru", 10.78, -7.71, -12.83], ["Ru", 10.78, -7.71, -1.51], ["Ru", 9.23, -12.35, -5.65], ["Ru", 9.22, -12.35, -8.7], ["Ru", -1.54, -4.71, -12.82], ["Ru", -1.54, -4.64, -1.5], ["Ru", -0.02, -6.15, -5.62], ["Ru", 0.0, -6.17, -8.68], ["Ru", 1.58, -4.64, -12.83], ["Ru", 1.56, -4.62, -1.53], ["Ru", 3.08, -6.17, -5.64], ["Ru", 3.09, -6.16, -8.7], ["Ru", 4.62, -4.63, -1.38], ["Ru", 6.18, -6.18, -5.63], ["Ru", 6.17, -6.17, -8.68], ["Ru", 7.62, -4.62, -12.82], ["Ru", 7.67, -4.63, -1.53], ["Ru", 9.24, -6.16, -5.65], ["Ru", 9.23, -6.15, -8.71], ["Ru", 0.08, -3.09, -8.53], ["Ru", 1.54, -1.54, -12.82], ["Ru", 1.53, -1.53, -1.55], ["Ru", 3.0, -3.08, -5.79], ["Ru", 6.15, -3.08, -5.67], ["Ru", 6.1, -3.07, -8.66], ["Ru", 12.3, -6.19, -5.63], ["Ru", 12.3, -6.17, -8.68]]}, "notes_on_the_results": {"doubts": ["In r²SCAN, PBEsol and LDA the cells differ so much that the value is over 15% unsure."]}, "run_times": ["relaxations with the learned potential PET-MAD, and not DFT, 4 runs (200 atoms): 22 to 27 s each on 4 vCPUs (AMD EPYC, Intel Xeon).", "PBEsol relaxation, in VASP, 4 runs (200 atoms): 386 to 982 s each on 32 vCPUs (AMD EPYC, Intel Xeon).", "r²SCAN single point with optical matrix elements, in VASP, 6 runs (200 atoms): 910 to 2,183 s each on 32 vCPUs (AMD EPYC).", "PBEsol single point with optical matrix elements, in VASP, 6 runs (200 atoms): 845 to 1,233 s each on 32 vCPUs (AMD EPYC).", "LDA single point with optical matrix elements, in VASP, 6 runs (200 atoms): 686 to 1,237 s each on 32 vCPUs (AMD EPYC, Intel Xeon)."]}